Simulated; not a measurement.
{"formula": "Y4FeIn", "space_group": "C2/c", "property": "electric field gradients and quadrupole couplings", "method": {"name": "r²SCAN", "program": "dft", "known_error": "In our tests on 74 crystals, none a known magnet or with a U, 83 quadrupole couplings lay typically 10% from the measured ones, but small ones can be far off, and in four salts with nearly degenerate d orbitals Fe's Mössbauer splittings were mostly 1.6 to 3 times too large."}, "notes": ["The gradients are for atoms at rest. Vzz is the tensor's principal value of largest size. A coupling is the size of eQVzz/h, for the isotope's tabulated quadrupole moment Q (Stone, IAEA, INDC(NDS)-0833, 2021). A site's number counts its element's sites in the structure's order.", "Spin–orbit coupling is left out, which can move the gradients at and beside In. In our tests it moved some heavy elements' by next to nothing, and Bi's in Bi₂Se₃ by over half.", "The gradients are those of the magnetic state, whose order, uneven filling of the orbitals or slight distortion can give a site a gradient or an asymmetry that the structure's symmetry forbids. Where it makes a site's atoms differ, the largest is given. An NQR line leaves out the hyperfine field of that order, which would split it.", "The remaining notes are on the crystal's structure and ground state.", "r²SCAN puts the magnetic metals Cr, Fe and Co too low in energy beside many of their compounds, so one that has been made can seem unstable, most of all where that element is among its competing phases.", "r²SCAN can give a metal moments that are too large, or that the real one lacks, and can choose the wrong order."], "caution": "Some of these results are doubtful; see the notes after them.", "values": {"sites": {"Y1": {"Vzz_1e21_V_per_m2": -3.58, "asymmetry": 0.53}, "Y2": {"Vzz_1e21_V_per_m2": 3.36, "asymmetry": 0.5}, "Fe": {"Vzz_1e21_V_per_m2": -2.09, "asymmetry": 0.09}, "In": {"Vzz_1e21_V_per_m2": 8.9, "asymmetry": 0.49, "Vzz_axis": "at 63° to its shortest bond (to Y)", "isotope": "115In", "quadrupole_coupling_size_MHz": 166, "highest_NQR_line_MHz": 27.1}}}, "structure": {"cell": {"a": 8.787, "b": 13.256, "c": 6.054, "beta": 108.88}, "sites": [["Y", "8f", 0.1078, 0.1716, 0.0533], ["Y", "8f", 0.2166, 0.4255, 0.3753], ["Fe", "4e", 0, 0.0005, 0.25], ["In", "4e", 0, 0.6268, 0.25]], "relaxed_in": "r²SCAN", "starting_structure": "a calculated one from the Alexandria database"}, "ground_state": {"method": "r²SCAN", "program": "dft", "energy_above_hull_meV_per_atom": 95, "magnetic_order": "antiferromagnetic"}, "notes_on_the_results": {"notes": ["By Löwdin's projections, In's p orbital along the axis of Vzz holds 0.90 electrons, and the two across it 0.95 each on average. These counts move charge from anions to cations, so they compare only between sites with like neighbours, and to about 0.03 electron. In our tests an imbalance of under 0.2 electron followed the gradient poorly.", "At Y1, Y2 and Fe, a coarser mesh of k-points may change the gradient by up to a quarter, or by 0.04 × 10²¹ V/m² where it is small."]}, "run_times": {"this_property": ["r²SCAN single point with electric field gradients, 2 runs (24 atoms, spin-polarised): 1.7 min (144 k-points) and 3.2 min (288 k-points) on 16 vCPUs (AMD EPYC).", "r²SCAN single point (24 atoms, 144 k-points, spin-polarised): 2.2 min on 16 vCPUs (AMD EPYC).", "Together these used 1.9 vCPU-hours."]}}